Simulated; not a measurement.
{"formula": "Ca2CeVO6", "space_group": "P2_1/c", "property": "relaxed structure and formation energy", "method": {"name": "r²SCAN+U (U = 1 eV on Ce and 1 eV on V)", "program": "dft", "known_error": "On oxides and halides of Ce and uranium in our tests, it missed measured formation enthalpies by 0.04 eV per atom on average."}, "notes": ["A learned potential took the relaxation's first steps, and DFT finished it. No distortion of lower symmetry was looked for, except any that an order of spins or orbitals brings, so the crystal may be unstable against one.", "The hull is built from a list of measured and predicted phases of these elements, in the same method. Most of those were relaxed by a learned potential and then loosely by DFT, which in a few left the potential's cell as it was.", "The energies of the metals with a U, and of O₂, F₂ and Cl₂, each have a shift that is fitted to measured formation enthalpies.", "A label such as O1 counts that element's sites, in the structure's order.", "The formation energy is relative to fcc Ca, Ce's fitted energy, V's fitted energy and O₂'s fitted energy.", "Our list of phases has no other structure of this formula, so none was compared.", "Its gap is called direct or indirect in the zone of the magnetic cell, which is twice as large as the crystal's primitive cell and folds its bands.", "In our tests on six oxides and oxyhalides of Ti or V with one d electron, the gap in r²SCAN with a U was 0.1 to 0.7 eV too narrow in three, but about 0.8 too wide in the three whose measured gaps are only 0.1 to 0.2 eV.", "r²SCAN+U can choose the wrong magnetic order, or give one to a crystal that really has none.", "A U can give moments to a compound with one d electron that really has none, as it does the metal SrVO₃, and VO₂, whose ions really pair."], "caution": "Some of these results are doubtful; see the notes after them.", "structure": {"cell": {"a": 5.551, "b": 5.791, "c": 9.683, "beta": 124.97}, "sites": [["Ca", "4e", 0.2652, 0.0546, 0.746], ["Ce", "2a", 0, 0, 0], ["V", "2d", 0.5, 0, 0.5], ["O", "4e", 0.1683, 0.0444, 0.2777], ["O", "4e", 0.2667, 0.6896, 0.0525], ["O", "4e", 0.3809, 0.2165, 0.0661]], "relaxed_in": "r²SCAN+U (U = 1 eV on Ce and 1 eV on V)", "before_relaxation": {"source": "a calculated one from the Alexandria database", "space_group": "P2_1/c", "cell": {"a": 5.612, "b": 5.838, "c": 9.791, "beta": 124.95}, "sites": [["Ca", "4e", 0.2652, 0.0528, 0.7463], ["Ce", "2a", 0, 0, 0], ["V", "2d", 0.5, 0, 0.5], ["O", "4e", 0.166, 0.0444, 0.2757], ["O", "4e", 0.2677, 0.6917, 0.0535], ["O", "4e", 0.3781, 0.216, 0.0659]]}}, "values": {"formation_energy_eV_per_atom": -3.168, "energy_above_hull_meV_per_atom": 99, "band_gap_eV": 1.27, "gap_is_direct": false, "least_direct_gap_eV": 1.29, "density_g_per_cm3": 4.78, "volume_Å3_per_atom": 12.75, "magnetic_order": "antiferromagnetic", "kind_of_order_is_decided_in_this_method": true, "net_moment_μB_per_formula_unit": 0.0, "dimensions_of_bonding": 3, "is_polar": false, "nearest_neighbours_Å": {"V–O": 1.88, "Ce–O": 2.19, "Ca–O": 2.35}, "neighbours": {"Ca": "8 O at 2.35 to 2.94 Å [1 more O at 3.33 Å]", "Ce": "6 O (2 at 2.19, 2 at 2.21 and 2 at 2.30 Å) [CeO₆ octahedron, angles 85 to 95°]", "V": "6 O (2 at 1.88, 2 at 1.97 and 2 at 2.01 Å) [VO₆ octahedron]", "O1": "1 V at 1.88 Å, 1 Ce at 2.30 Å and 2 Ca at 2.35 and 2.44 Å", "O2": "1 V at 1.97 Å, 1 Ce at 2.19 Å and 3 Ca (1 at 2.35, 1 at 2.63 and 1 at 2.81 Å)", "O3": "1 V at 2.01 Å, 1 Ce at 2.21 Å and 3 Ca (1 at 2.35, 1 at 2.55 and 1 at 2.94 Å)"}, "shortest_distances_of_other_pairs_Å": {"Ca–Ce": 3.24, "Ca–V": 3.27, "Ca–Ca": 3.87, "Ce–V": 3.97}, "lowest_mixture_of_other_formulas": [{"formula": "Ca5V3O12", "space_group": "Pnma", "share_of_atoms": 0.286, "formation_energy_eV_per_atom": -3.032, "structure_is_from": "the Materials Project"}, {"formula": "Ca3CeV4O12", "space_group": "P1", "share_of_atoms": 0.286, "formation_energy_eV_per_atom": -3.035, "structure_is_by_analogy": true}, {"formula": "CeO2", "space_group": "Fm-3m", "share_of_atoms": 0.257, "formation_energy_eV_per_atom": -3.768, "structure_is_from": "the Materials Project"}, {"formula": "CaO", "space_group": "Fm-3m", "share_of_atoms": 0.171, "formation_energy_eV_per_atom": -3.293, "structure_is_from": "the Materials Project"}], "energy_above_that_mixture_meV_per_atom": 99}, "notes_on_the_results": {"notes": ["Through its 8 O, Ca shares faces with 1 Ce and 1 V, edges with 4 Ca, 2 Ce and 2 V, and corners with 6 Ca, 1 Ce and 1 V. Through its 6 O, Ce shares faces with 2 Ca, edges with 4 Ca, and corners with 2 Ca and 6 V. Through its 6 O, V shares faces with 2 Ca, edges with 4 Ca, and corners with 2 Ca and 6 Ce.", "Occupations of the f and d shells' natural orbitals, out of 1 for each spin, with U = 1 eV on Ce and 1 eV on V: Ce, majority 0.14, 0.12, 0.09, 0.05, 0.04, 0.03, 0.00 and minority 0.13, 0.12, 0.09, 0.05, 0.04 × 2, 0.00; V, majority 0.97, 0.37, 0.30, 0.21 × 2 and minority 0.32, 0.29, 0.17 × 2, 0.12.", "The electrons with a U may settle in several states, and this is the lowest that a search found in this cell."]}, "run_times": {"relaxation_and_ground_state": ["The learned potential PET-OMat, first guess at the structure, which DFT may not use (20 atoms): 8 s on 4 vCPUs (Intel Xeon).", "r²SCAN+U single point, 7 runs (20 atoms): from 21 s (24 k-points, light settings) to 1.8 min (36 k-points, spin-polarised) on 4 vCPUs (Intel Xeon), summing to 6.5 min.", "r²SCAN+U single point, 11 runs (spin-polarised): from 19 s (40 atoms, 12 k-points, light settings) to 4.7 min (40 atoms, 96 k-points) on 16 vCPUs, summing to 13 min.", "r²SCAN+U search for the lowest filling of the orbitals (20 atoms, 12 k-points, spin-polarised, light settings): 1.9 min on 4 vCPUs (Intel Xeon).", "r²SCAN+U search for the lowest filling of the orbitals (40 atoms, 8 k-points, spin-polarised, light settings): 18 s on 16 vCPUs (Intel Xeon).", "r²SCAN+U relaxation (20 atoms, 36 k-points, spin-polarised, 10 steps): 2.8 min on 16 vCPUs (Intel Xeon).", "r²SCAN+U single point with band energies, 2 runs (40 atoms, 96 k-points, spin-polarised): 2.8 min (bands at 102 k-points) and 6.3 min (bands at 92 k-points) on 16 vCPUs.", "Together these used 7.2 vCPU-hours."]}}